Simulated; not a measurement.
{"formula": "La2MgCu4Si3", "space_group": "P-4m2", "property": "orbital make-up of the electronic states", "method": {"name": "r²SCAN, with Löwdin's projections of the states", "program": "our DFT code", "known_error": "In our tests on 61 crystals, our DFT code and VASP agreed within 0.05 eV on a centre and 1 point on a share nine times in ten, but another choice of orbitals often changes a share by 10 to 60% of itself, and typically moves a centre by 0.1 eV, or by 0.3 for an early metal's d and 0.7 for a metal's p."}, "notes": ["Our DFT code projects the states on free atoms' orbitals, made orthogonal by Löwdin's method, and our own script averages over energy, so counts and shares are approximate.", "A shell's centre is the mean energy of the middle 80% of its filled states, over all its element's atoms, and its marks are the means around their 10% and 90% points. Its count includes its share of the bonds, so a formally empty shell has one too.", "Energies are from the Fermi level, and states are counted down to −12 eV, or −17 for La 5d and Si 3p. A shell may have gaps between its marks, so its centre is a mean and needn't be a level. Weight in a distant band can pull a mark far out, and the centre too.", "Densities of states are of both spins, and are converged to about 5%, except beside narrow peaks and in dips. Those at the Fermi level are averaged over about 0.1 eV, so beside a steep edge they take in its tail.", "The rest of the states lies in shells that aren't named, such as most elements' outer s, or in no orbital, as between the atoms. Most metals' empty p shells aren't projected on, so their neighbours' counts and shares take in part of that weight.", "The d shell of La is wide enough to take in part of the neighbours' states, so its weight in the filled states and at the Fermi level can be too high.", "The f shell of La is empty in the free atom, so its count is mixed in from other states, and its weight in the filled states and at the Fermi level depends much on the projection."], "values": {"filled_shells": {"La 5d": {"electrons_per_atom": 2.5, "centre_eV": -2.44, "lower_mark_eV": -7.1, "upper_mark_eV": -0.3}, "La 4f": {"electrons_per_atom": 0.2, "centre_eV": -1.91, "lower_mark_eV": -4.9, "upper_mark_eV": -0.2}, "Cu 3d": {"electrons_per_atom": 9.7, "centre_eV": -3.45, "lower_mark_eV": -4.2, "upper_mark_eV": -2.5}, "Si 3p": {"electrons_per_atom": 3.4, "centre_eV": -2.8, "lower_mark_eV": -5.5, "upper_mark_eV": -0.6}}, "states_at_the_fermi_level_per_eV_per_atom": 0.42, "mean_states_per_eV_per_atom_in_ranges_from_the_fermi_level": {"−1.5 to 0 eV": 0.55, "−0.3 to 0 eV": 0.5, "0 to 0.3 eV": 0.37, "0 to 1.5 eV": 0.27}, "shares_at_the_fermi_level_percent": {"La 5d": 37, "Si 3p": 25, "Cu 3d": 11, "La 4f": 4, "the rest": 23}, "states_at_the_fermi_level_per_eV_per_atom_of_its_element": {"La 5d": 0.78, "La 4f": 0.077, "Cu 3d": 0.11, "Si 3p": 0.36}}, "structure": {"cell": {"a": 4.181, "c": 10.187}, "sites": [["La", "2g", 0, 0.5, 0.2661], ["Mg", "1a", 0, 0, 0], ["Cu", "1c", 0.5, 0.5, 0.5], ["Cu", "1d", 0, 0, 0.5], ["Cu", "2g", 0, 0.5, 0.8594], ["Si", "1b", 0.5, 0.5, 0], ["Si", "2g", 0, 0.5, 0.6254]], "relaxed_in": "r²SCAN", "starting_structure": "a calculated one from the Alexandria database"}, "ground_state": {"method": "r²SCAN", "program": "our DFT code", "energy_above_hull_meV_per_atom": 42, "magnetic_order": "none"}, "notes_on_the_results": {"notes": ["Within 1.5 eV of the Fermi level the density of states, per eV and atom and averaged over about 0.1 eV, is highest (0.69) at −1.20 eV. Within 1.5 eV of the Fermi level it is lowest (0.14) at +0.95 eV."]}, "run_times": {"this_property": ["Our DFT code, r²SCAN single point with density of states (10 atoms, 324 k-points, 1,792-point k-mesh for the density of states): 31 s on 16 vCPUs (AMD EPYC)."]}}